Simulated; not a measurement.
{"formula": "YPdAs", "space_group": "P6_3mc", "property": "optical response and colour of a metal", "method": {"name": "r²SCAN", "program": "dft", "known_error": "In our tests on 21 metals, its reflectance near 633 nm missed the measured one by 4 percentage points in the median, but by 19 to 28 in copper, TiN and AuAl₂, and in an earlier test by 38 in VN."}, "notes": ["The spectrum is that of independent particles, without local fields or spin–orbit coupling. The free electrons' damping isn't calculated, but taken as 0.1 eV. The transitions between bands are smeared by 0.1 eV, and their lifetimes, which would smooth peaks and dips, are left out.", "A reflectance is a flat surface's at normal incidence, and the colour is that of its mirror reflection in daylight. They and ε are means over polarisations. The film is free-standing and has that mean ε, and the sunlight is AM1.5G. The sphere is far smaller than the wavelength, and a value for a range is a mean over photon energy."], "caution": "Some of these results are doubtful; see the notes after them.", "values": {"unscreened_plasma_energy_of_free_electrons_eV": null, "polarisation_of_plasmon_and_onset": "none, as they are those of the mean ε", "lowest_plasmon_eV": null, "interband_onset_eV": null, "reflectance_percent": {"450 nm": 52, "550 nm": 55, "633 nm": 56, "650 nm": 56}, "permittivity_at_633_nm": {"ε1": 10, "ε2": 29}, "interband_ε2": {"0.5 eV": 12, "0.75 eV": 2.7, "1 eV": 1.9, "1.25 eV": 3.3, "1.5 eV": 9.5, "2 eV": 27, "3 eV": 12, "5 eV": 7.9}, "colour_CIELAB": {"L*": 79, "a*": -1, "b*": 3, "C*": 3}, "sunlight_absorbed_by_an_opaque_piece_percent": 51, "daylight_through_a_10_nm_film_percent": 18, "width_of_hyperbolic_range_eV": 0.0, "absorption_of_a_small_sphere_in_water_um2_per_um3": {"400 to 700 nm": 13, "700 to 1350 nm": 1.1}, "mean_interband_ε2_from_800_to_2500_nm": 4.4}, "structure": {"cell": {"a": 4.308, "c": 7.436}, "sites": [["Y", "2a", 0, 0, 0], ["Pd", "2b", "1/3", "2/3", 0.2267], ["As", "2b", "1/3", "2/3", 0.7737]], "relaxed_in": "r²SCAN", "starting_structure": "a calculated one from the Open Quantum Materials Database"}, "ground_state": {"method": "r²SCAN", "program": "dft", "energy_above_hull_meV_per_atom": 17, "magnetic_order": "none"}, "notes_on_the_results": {"notes": ["In this method it is a semimetal, whose few free carriers depend on how the Fermi level is smeared. Their plasma energy comes out about 1.1 eV (1.2 across c and 0.8 along c), which is too rough to count as a value, and the plasmon gets none either.", "Up to 8 eV, the mean ε₂ of the transitions between bands has local peaks of 34 at 1.8 eV, 12 at 4.0 eV and 8.2 at 7.1 eV. It is already over 1 at 0.3 eV, the lowest energy that is looked at, so no onset is given.", "At 633 nm, by axis, ε is 19 + 22i across c and −7.0 + 43i along c. Depending on the polarisation, it reflects 51% across c and 68% along c, a contrast of 17 points.", "Between 0.5 and 5 eV, a small sphere of it in water absorbs with its most prominent peak at 4.52 eV, where its cross-section for each volume is 54 μm² per μm³ and ε is −0.80 + 5.6i for the polarisation that absorbs most. The sphere's plasmon needs ε₁ near −3.5 and a small ε₂.", "From 1.90 eV to 2.94 eV, ε₁ is negative for one polarisation and positive for another, and that is the widest of several such stretches. But to count as hyperbolic it has to be larger in size than ε₂ in both, and no such range is 0.05 eV wide. Within that stretch it comes nearest at 2.38 eV, where ε is 7.5 + 22i across c and −7.6 + 22i along c.", "The remaining notes are on the crystal's structure and ground state.", "Another structure of this formula, one built by analogy with a form of TbPdAs, in space group Pnma, lies 17 meV per atom below the crystal."]}, "run_times": {"this_property": ["r²SCAN single point with independent-particle optics (6 atoms, 600 k-points, 99 bands, k·p interpolation between the k-points): 81 s on 4 vCPUs (Intel Xeon)."]}}